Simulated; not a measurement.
{"series": "Wet etching by water, with 4 further water molecules: Si(OH)₃ bound to SiH₃ through a bridge", "what_changes": "the bridge", "about": "These values are gathered from the members' own records, and the series may have further members that aren't given here. A pair of members is compared in the methods that have both. The methods disagree on it if two put it in opposite orders, each by more than any stated margin, and it's otherwise too close to tell if one is within that margin. Signs are counted likewise. A percentage is null where the mean size is within the margin. Agreement between methods doesn't show that they're right.", "quantities": [{"quantity": "the free-energy barrier at 25 °C, in kJ/mol, as the largest rise from the separate reactants, their complex or an intermediate", "methods_and_checks": ["Each cluster is a free molecule, whose name gives the bond that breaks after a dash, or as atoms 1 and 2 of its SMILES, and one step's rate isn't a film's etch rate. The functionals' values are def2-TZVPD single points by PySCF 2.15.1, in SMD water unless another continuum is named, on B3LYP-D4's structures, which a learned potential proposed, and with B3LYP-D4's vibrations. Any CCSD(T) is Psi4 1.11's DLPNO, with MP2's correction to the basis limit and ωB97M-V's solvation. The separate reactants are the cluster alone, and the etchant with its waters, each at 1 mol/L but for water, which is pure. Every method's barrier is along the path whose top is the lowest found by ωB97M-V, though it may start from a minimum beside that path, and every method's highest free energy is on that same path, which needn't be the lowest by the other methods. These calculations missed their check against measurements. ωB97M-V's barriers are 13 kJ/mol (17%) off on average for molecules in water, and order 49 of 53 clearly different pairs rightly, but its differences are about as far off as the measured ones are large. Against films' etch rates it's 27 kJ/mol (30%) off for Si, Ge and their compounds, and 44 (54%) too low for metals' oxides. It orders only 24 of 35 clear pairs of films rightly, and wrongly makes nitride faster than silica in dilute HF, and Ge slower than Si in H₂O₂."], "members": [{"member": "Si(OH)₃–OSiH₃", "note": "Associative.", "ωB97M-V": 85.3, "PBE0-D3(BJ)": 80.2, "r²SCAN-D4": 69.5, "LC-ωPBE-D3(BJ)": 83.2, "ωB97M-V in C-PCM": 99.0}, {"member": "Si(OH)₃–NHSiH₃", "note": "Associative.", "ωB97M-V": 87.9, "PBE0-D3(BJ)": 79.9, "r²SCAN-D4": 68.4, "LC-ωPBE-D3(BJ)": 84.2, "ωB97M-V in C-PCM": 89.9}, {"member": "Si(OH)₃–CH₂SiH₃", "note": "Associative.", "ωB97M-V": 181.7, "PBE0-D3(BJ)": 171.9, "r²SCAN-D4": 163.7, "LC-ωPBE-D3(BJ)": 191.6, "ωB97M-V in C-PCM": 189.7}], "agreement": {"margin": 4.0, "all methods": {"on_each_member's_sign": {"agree": 3, "disagree": 0}, "on_each_pair's_order": {"agree": 2, "disagree": 0, "too_close_to_tell": 1}}, "PBE0-D3(BJ) against ωB97M-V": {"on_each_member's_sign": {"agree": 3, "disagree": 0}, "on_each_pair's_order": {"agree": 2, "disagree": 0, "too_close_to_tell": 1}, "mean_difference": -7.63, "mean_absolute_difference_as_percent_of_the_mean_size": 6.5, "mean_absolute_difference_in_changes_between_members_as_percent_of_their_mean_size": 4.9}, "r²SCAN-D4 against ωB97M-V": {"on_each_member's_sign": {"agree": 3, "disagree": 0}, "on_each_pair's_order": {"agree": 2, "disagree": 0, "too_close_to_tell": 1}, "mean_difference": -17.8, "mean_absolute_difference_as_percent_of_the_mean_size": 15.0, "mean_absolute_difference_in_changes_between_members_as_percent_of_their_mean_size": 3.8}, "LC-ωPBE-D3(BJ) against ωB97M-V": {"on_each_member's_sign": {"agree": 3, "disagree": 0}, "on_each_pair's_order": {"agree": 2, "disagree": 0, "too_close_to_tell": 1}, "mean_difference": 1.37, "mean_absolute_difference_as_percent_of_the_mean_size": 4.4, "mean_absolute_difference_in_changes_between_members_as_percent_of_their_mean_size": 14.1}, "ωB97M-V in C-PCM against ωB97M-V": {"on_each_member's_sign": {"agree": 3, "disagree": 0}, "on_each_pair's_order": {"agree": 2, "disagree": 0, "too_close_to_tell": 1}, "mean_difference": 7.9, "mean_absolute_difference_as_percent_of_the_mean_size": 6.7, "mean_absolute_difference_in_changes_between_members_as_percent_of_their_mean_size": 12.1}}}, {"quantity": "the path's highest free energy above the separate reactants at 25 °C, in kJ/mol", "methods_and_checks": ["Each cluster is a free molecule, whose name gives the bond that breaks after a dash, or as atoms 1 and 2 of its SMILES, and one step's rate isn't a film's etch rate. The functionals' values are def2-TZVPD single points by PySCF 2.15.1, in SMD water unless another continuum is named, on B3LYP-D4's structures, which a learned potential proposed, and with B3LYP-D4's vibrations. Any CCSD(T) is Psi4 1.11's DLPNO, with MP2's correction to the basis limit and ωB97M-V's solvation. The separate reactants are the cluster alone, and the etchant with its waters, each at 1 mol/L but for water, which is pure. Every method's barrier is along the path whose top is the lowest found by ωB97M-V, though it may start from a minimum beside that path, and every method's highest free energy is on that same path, which needn't be the lowest by the other methods. These calculations missed their check against measurements. ωB97M-V's barriers are 13 kJ/mol (17%) off on average for molecules in water, and order 49 of 53 clearly different pairs rightly, but its differences are about as far off as the measured ones are large. Against films' etch rates it's 27 kJ/mol (30%) off for Si, Ge and their compounds, and 44 (54%) too low for metals' oxides. It orders only 24 of 35 clear pairs of films rightly, and wrongly makes nitride faster than silica in dilute HF, and Ge slower than Si in H₂O₂."], "members": [{"member": "Si(OH)₃–OSiH₃", "ωB97M-V": 85.3, "PBE0-D3(BJ)": 80.2, "r²SCAN-D4": 69.5, "LC-ωPBE-D3(BJ)": 83.2, "ωB97M-V in C-PCM": 99.0}, {"member": "Si(OH)₃–NHSiH₃", "ωB97M-V": 87.9, "PBE0-D3(BJ)": 79.9, "r²SCAN-D4": 68.4, "LC-ωPBE-D3(BJ)": 84.2, "ωB97M-V in C-PCM": 89.9}, {"member": "Si(OH)₃–CH₂SiH₃", "ωB97M-V": 181.7, "PBE0-D3(BJ)": 171.9, "r²SCAN-D4": 163.7, "LC-ωPBE-D3(BJ)": 191.6, "ωB97M-V in C-PCM": 189.7}], "agreement": {"margin": 4.0, "all methods": {"on_each_member's_sign": {"agree": 3, "disagree": 0}, "on_each_pair's_order": {"agree": 2, "disagree": 0, "too_close_to_tell": 1}}, "PBE0-D3(BJ) against ωB97M-V": {"on_each_member's_sign": {"agree": 3, "disagree": 0}, "on_each_pair's_order": {"agree": 2, "disagree": 0, "too_close_to_tell": 1}, "mean_difference": -7.63, "mean_absolute_difference_as_percent_of_the_mean_size": 6.5, "mean_absolute_difference_in_changes_between_members_as_percent_of_their_mean_size": 4.9}, "r²SCAN-D4 against ωB97M-V": {"on_each_member's_sign": {"agree": 3, "disagree": 0}, "on_each_pair's_order": {"agree": 2, "disagree": 0, "too_close_to_tell": 1}, "mean_difference": -17.8, "mean_absolute_difference_as_percent_of_the_mean_size": 15.0, "mean_absolute_difference_in_changes_between_members_as_percent_of_their_mean_size": 3.8}, "LC-ωPBE-D3(BJ) against ωB97M-V": {"on_each_member's_sign": {"agree": 3, "disagree": 0}, "on_each_pair's_order": {"agree": 2, "disagree": 0, "too_close_to_tell": 1}, "mean_difference": 1.37, "mean_absolute_difference_as_percent_of_the_mean_size": 4.4, "mean_absolute_difference_in_changes_between_members_as_percent_of_their_mean_size": 14.1}, "ωB97M-V in C-PCM against ωB97M-V": {"on_each_member's_sign": {"agree": 3, "disagree": 0}, "on_each_pair's_order": {"agree": 2, "disagree": 0, "too_close_to_tell": 1}, "mean_difference": 7.9, "mean_absolute_difference_as_percent_of_the_mean_size": 6.7, "mean_absolute_difference_in_changes_between_members_as_percent_of_their_mean_size": 12.1}}}, {"quantity": "the free energy of the whole reaction with the neutral reagent, between separate molecules with no explicit water at 25 °C, in kJ/mol", "methods_and_checks": ["Each cluster is a free molecule, whose name gives the bond that breaks after a dash, or as atoms 1 and 2 of its SMILES, and one step's rate isn't a film's etch rate. The functionals' values are def2-TZVPD single points by PySCF 2.15.1, in SMD water unless another continuum is named, on B3LYP-D4's structures, which a learned potential proposed, and with B3LYP-D4's vibrations. Any CCSD(T) is Psi4 1.11's DLPNO, with MP2's correction to the basis limit and ωB97M-V's solvation. The separate reactants are the cluster alone, and the etchant with its waters, each at 1 mol/L but for water, which is pure.", "Against eight measured equilibria, ωB97M-V's net reactions are 28 kJ/mol (109%) too favourable for the four in which HF replaces a borate's OH, and 6 (47%) off on average for the rest."], "members": [{"member": "Si(OH)₃–OSiH₃", "ωB97M-V": 4.7, "PBE0-D3(BJ)": 5.0, "r²SCAN-D4": 3.9, "LC-ωPBE-D3(BJ)": 6.6, "CCSD(T)": 7.1, "ωB97M-V in C-PCM": 5.4}, {"member": "Si(OH)₃–NHSiH₃", "ωB97M-V": -37.4, "PBE0-D3(BJ)": -35.2, "r²SCAN-D4": -40.4, "LC-ωPBE-D3(BJ)": -33.6, "CCSD(T)": -36.3, "ωB97M-V in C-PCM": -41.5}, {"member": "Si(OH)₃–CH₂SiH₃", "ωB97M-V": -95.7, "PBE0-D3(BJ)": -90.2, "r²SCAN-D4": -100.4, "LC-ωPBE-D3(BJ)": -89.5, "CCSD(T)": -96.1, "ωB97M-V in C-PCM": -101.7}], "agreement": {"margin": 4.0, "all methods": {"on_each_member's_sign": {"agree": 2, "disagree": 0, "too_close_to_tell": 1}, "on_each_pair's_order": {"agree": 3, "disagree": 0}}, "PBE0-D3(BJ) against ωB97M-V": {"on_each_member's_sign": {"agree": 3, "disagree": 0}, "on_each_pair's_order": {"agree": 3, "disagree": 0}, "mean_difference": 2.67, "mean_absolute_difference_as_percent_of_the_mean_size": 5.8, "mean_absolute_difference_in_changes_between_members_as_percent_of_their_mean_size": 5.2}, "r²SCAN-D4 against ωB97M-V": {"on_each_member's_sign": {"agree": 2, "disagree": 0, "too_close_to_tell": 1}, "on_each_pair's_order": {"agree": 3, "disagree": 0}, "mean_difference": -2.83, "mean_absolute_difference_as_percent_of_the_mean_size": 6.2, "mean_absolute_difference_in_changes_between_members_as_percent_of_their_mean_size": 3.9}, "LC-ωPBE-D3(BJ) against ωB97M-V": {"on_each_member's_sign": {"agree": 3, "disagree": 0}, "on_each_pair's_order": {"agree": 3, "disagree": 0}, "mean_difference": 3.97, "mean_absolute_difference_as_percent_of_the_mean_size": 8.6, "mean_absolute_difference_in_changes_between_members_as_percent_of_their_mean_size": 4.3}, "CCSD(T) against ωB97M-V": {"on_each_member's_sign": {"agree": 3, "disagree": 0}, "on_each_pair's_order": {"agree": 3, "disagree": 0}, "mean_difference": 1.03, "mean_absolute_difference_as_percent_of_the_mean_size": 2.8, "mean_absolute_difference_in_changes_between_members_as_percent_of_their_mean_size": 2.8}, "ωB97M-V in C-PCM against ωB97M-V": {"on_each_member's_sign": {"agree": 3, "disagree": 0}, "on_each_pair's_order": {"agree": 3, "disagree": 0}, "mean_difference": -3.13, "mean_absolute_difference_as_percent_of_the_mean_size": 7.8, "mean_absolute_difference_in_changes_between_members_as_percent_of_their_mean_size": 6.7}}}]}